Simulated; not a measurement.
{"formula": "SrFeO3", "space_group": "C2/m", "property": "magnetic ground state among collinear orders", "method": {"name": "r²SCAN+U (U = 2.5 eV on Fe)", "program": "dft", "known_error": "On oxides and halides with a U in our tests, it told rightly whether a magnet has a net moment or is an antiferromagnet in 158 of 184, missed measured ordered moments by 0.3 μB on average, and gave an order to 10 of 11 that really have none. Its competing phases and elements may have used any of our builds. Put on one zero, their energies agreed within 0.13 meV per atom in nine of ten, but about one magnetic run in fifty ended in another state."}, "notes": ["The moments are spins alone, and a site's is that within a sphere whose radius is about 0.4 of its atom's shortest bond.", "A label such as O1 counts that element's sites, in the structure's order.", "In our tests on oxides, the gap in r²SCAN with a U missed measured ones by 0.5 eV on average, and was about as often too wide as too narrow."], "caution": "Some of these results are doubtful; see the notes after them.", "values": {"magnetic_order": "antiferromagnetic", "kind_of_order_is_decided_in_this_method": true, "net_moment_μB_per_formula_unit": 0.0, "site_moments_μB": {"Fe": [3.73, -3.73], "O1": [0.11, -0.11], "O2": [0.22, -0.22], "O3": [0.05, -0.05]}, "list_of_orders": [{"order": "the ground state's order (spins opposed in half of the Fe–Fe pairs at 3.04 Å, all at 3.81 Å, all at 4.68 Å and none at 5.25 Å)", "energy_meV_per_magnetic_atom": -82}, {"order": "spins opposed in half of the Fe–Fe pairs at 3.04 Å, all at 3.81 Å, all at 4.68 Å and all at 5.25 Å", "energy_meV_per_magnetic_atom": -81}, {"order": "spins opposed in half of the Fe–Fe pairs at 3.04 Å, all at 3.81 Å, none at 4.68 Å and none at 5.25 Å", "energy_meV_per_magnetic_atom": -69}, {"order": "spins opposed in half of the Fe–Fe pairs at 3.04 Å, all at 3.81 Å, none at 4.68 Å and all at 5.25 Å", "energy_meV_per_magnetic_atom": -69}, {"order": "parallel spins", "energy_meV_per_magnetic_atom": 0}]}, "measured": ["Measured on SrFeO3 (Pm-3m): saturation moment per atom 0.7 μB (in a saturating field, 4 K, pulsed-field magnetization along [111])."], "structure": {"cell": {"a": 12.331, "b": 3.792, "c": 6.421, "beta": 106.41}, "sites": [["Sr", "4i", 0.1228, 0, 0.3314], ["Fe", "4i", 0.3412, 0, 0.1283], ["O", "4i", 0.1736, 0, 0.9765], ["O", "4i", 0.339, 0, 0.4137], ["O", "4i", 0.4954, 0, 0.8829]], "relaxed_in": "r²SCAN+U (U = 2.5 eV on Fe)", "starting_structure": "a calculated one from the Alexandria database"}, "ground_state": {"method": "r²SCAN+U", "program": "dft", "energy_above_hull_meV_per_atom": 148}, "notes_on_the_results": {"notes": ["By their coarse meshes of k-points, the list's energies can be several meV off.", "The crystal lies 148 meV per atom above another structure of this formula, one from the Materials Project in space group Pm-3m.", "Spins are opposed in half of the Fe–Fe pairs at 3.04 Å and in all at 3.79 Å. The spins form (1 1 −1) layers 1.4 to 1.9 Å apart, two up and two down. The pairs that O bridges at over 140° are Fe–O–Fe at 3.79 Å (142°), all opposed.", "This is the lowest state found from 13 collinear starts. The list's distances and energies, per Fe, are from rougher runs with fewer k-points, on the structure relaxed from parallel spins. With the two compared states relaxed and with the full k-points, this state lies 87 meV per Fe below parallel spins. The list leaves out further states, from −16.7 up."]}}